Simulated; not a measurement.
{"formula": "CaSbF5", "space_group": "Pbcm", "property": "refractive index and optical absorption", "method": {"name": "r²SCAN by independent particles, moved to HSE06's gap, without excitons, local fields, phonons or spin–orbit coupling", "program": "dft", "known_error": "In our tests on 54 crystals with direct gaps over 1.2 eV, it missed the refractive index measured below the gap by 3% on average, while Abbe numbers were about a quarter too high, and absorption near the edge was often only half the measured."}, "notes": ["If p, d or f levels of Sb form a band edge, spin–orbit coupling mixes them, which can brighten a weak or forbidden transition, though not one that parity forbids, and can shrink the spread between polarisations.", "The onsets rest on HSE06's gap, which is too narrow in such halides, and leave out excitons, which lower a real edge and so take back part of that error. In our tests on five, that gap lay from 1.5 eV under the measured edge of absorption to 0.3 above it.", "The remaining notes are on the crystal's structure and ground state.", "The gap of a halide in r²SCAN is typically 25 to 35% too narrow, by our tests."], "structure": {"cell": {"a": 4.107, "b": 8.27, "c": 11.381}, "sites": [["Ca", "4c", -0.0139, 0.25, 0], ["Sb", "4d", 0.3697, 0.0575, 0.25], ["F", "4d", 0.0236, 0.2212, 0.25], ["F", "8e", 0.0522, 0.5118, 0.6099], ["F", "8e", 0.5046, 0.7167, 0.1091]], "relaxed_in": "r²SCAN", "starting_structure": "a calculated one from the Open Quantum Materials Database"}, "values": {"refractive_index_at_long_wavelengths": 1.64, "electronic_permittivity": 2.69, "refractive_index_at_589_nm": 1.66, "refractive_index_at_589_nm_by_polarisation": {"along a": 1.64, "along b": 1.64, "along c": 1.7}, "birefringence_at_long_wavelengths": 0.05, "birefringence_at_589_nm": 0.052, "abbe_number": 45, "onset_of_direct_absorption_at_1_per_μm_eV": 6.29, "onset_above_band_gap_eV": 0.14, "onset_of_direct_absorption_at_10_per_μm_eV": 6.49, "direct_absorption_at_589_nm_per_μm": 0, "efficiency_of_an_ideal_solar_cell_0.5_μm_thick_by_direct_absorption_percent": 0.0}, "ground_state": {"method": "r²SCAN", "program": "dft", "energy_above_hull_meV_per_atom": 12, "magnetic_order": "none"}, "notes_on_the_results": {"notes": ["Every transition is moved up by 0.88 eV, which makes the least direct gap 6.26 eV, as in HSE06. The band gap in HSE06 is 6.15 eV, and without phonons nothing is absorbed between the two.", "The transition across r²SCAN's least direct gap, at Γ, is forbidden or nearly so: its Kane energy 2|p|²/m is under 0.01 eV. The first transition at that point whose mean Kane energy is 1 eV or more lies 0.04 eV higher.", "Some polarisation reaches 1 per μm at 6.26 eV, and at 6.49 eV all of them do, a spread of 0.22 eV. By axis, it is first reached at 6.43 eV along a, 6.26 eV along b and 6.49 eV along c.", "Up to 13 eV, the mean ε₂, smoothed by 0.1 eV, has peaks of 3.1 at 7.1 eV, 3.2 at 8.4 eV, 2.2 at 10.1 eV and 2.2 at 12.2 eV.", "Spin–orbit coupling, which is left out, narrows the band gap by 0.05 eV, but hardly changes the least direct one."]}, "run_times": {"this_property": ["HSE06 single point with band energies (28 atoms, 20 k-points, bands at 6 k-points): 27 s on 16 vCPUs (Intel Xeon).", "r²SCAN single point with independent-particle optics (28 atoms, 48 k-points, 24-point k-mesh for the optics, 223 bands, k·p interpolation between the k-points): 4.3 min on 4 vCPUs (Intel Xeon).", "r²SCAN single point with independent-particle optics (28 atoms, 48 k-points, 1 k-point for the optics, 73 empty bands): 83 s on 4 vCPUs (Intel Xeon).", "Together these used 30 vCPU-minutes."]}}